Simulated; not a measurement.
{"formula": "Ti6O11(OH)2", "space_group": "C2/m", "property": "refractive index and optical absorption", "method": {"name": "r²SCAN by independent particles, moved to HSE06's gap, without excitons, local fields, phonons or spin–orbit coupling", "program": "dft", "known_error": "In our tests on 54 crystals with direct gaps over 1.2 eV, it missed the refractive index measured below the gap by 3% on average, while Abbe numbers were about a quarter too high, and absorption near the edge was often only half the measured."}, "notes": ["The onsets share the error of HSE06's gap. In our tests on 35 oxides of early transition metals to which it gave over 4 eV, HSE06's gap was always wider than the measured one, mostly an edge of absorption, by 1.0 eV on average.", "Coordinates of k are in the reciprocal axes of the conventional cell.", "The remaining notes are on the crystal's structure and ground state.", "In a wide-gap oxide of Ti, V, Nb, Ta, Mo or W, the gap in r²SCAN is typically 0 to 15% below the measured edge of absorption, by our tests."], "values": {"refractive_index_at_long_wavelengths": 2.08, "electronic_permittivity": 4.32, "refractive_index_at_589_nm": 2.15, "refractive_index_at_589_nm_by_polarisation": {"along b": 2.11, "at 19° from a": 2.12, "at 11° from c": 2.21}, "birefringence_at_long_wavelengths": 0.091, "birefringence_at_589_nm": 0.096, "abbe_number": 22, "onset_of_direct_absorption_at_1_per_μm_eV": 4.63, "onset_above_band_gap_eV": 0.02, "onset_of_direct_absorption_at_10_per_μm_eV": 4.67, "direct_absorption_at_589_nm_per_μm": 0, "efficiency_of_an_ideal_solar_cell_0.5_μm_thick_by_direct_absorption_percent": 0.0}, "structure": {"cell": {"a": 14.744, "b": 3.732, "c": 9.311, "beta": 97.46}, "sites": [["Ti", "4i", 0.1147, 0, 0.0914], ["Ti", "4i", 0.1656, 0, 0.4473], ["Ti", "4i", 0.2284, 0, 0.7712], ["O", "2a", 0, 0, 0], ["O", "4i", 0.0636, 0, 0.3009], ["O", "4i", 0.1249, 0, 0.6178], ["O", "4i", 0.1703, 0, 0.9233], ["O", "4i", 0.237, 0, 0.2505], ["O", "4i", 0.2971, 0, 0.5654], ["O", "4i", 0.357, 0, 0.8747], ["H", "4i", 0.0009, 0, 0.6859]], "relaxed_in": "r²SCAN", "starting_structure": "a calculated one from the Materials Project"}, "ground_state": {"method": "r²SCAN", "program": "dft", "energy_above_hull_meV_per_atom": 36, "magnetic_order": "none"}, "notes_on_the_results": {"notes": ["Every transition is moved up by 1.18 eV, which makes the least direct gap 4.63 eV, as in HSE06. That is also its band gap, to within 0.02 eV.", "The transition across r²SCAN's least direct gap, at a point near k = (1, 0.33, 0), is weak: its Kane energy 2|p|²/m is 0.27 eV, as a mean over polarisations. The first transition at that point whose mean Kane energy is 1 eV or more lies 1.05 eV higher. But absorption is strong just above that gap, so the transition across the least direct gap doesn't describe the edge.", "The polarisations' onsets lie close together: their spread, from where one reaches 1 per μm to where all do, is 0.03 eV.", "Up to 12 eV, the mean ε₂, smoothed, has peaks of 4.6 at 5.1 eV, 7.0 at 5.8 eV and 5.5 at 9.1 eV."]}, "run_times": {"this_property": ["HSE06 single point with band energies (21 atoms, 25 k-points, bands at 9 k-points): 25 s on 16 vCPUs (AMD EPYC).", "r²SCAN single point with independent-particle optics, 2 runs (21 atoms, 81 k-points): 25 s (1 k-point for the optics, 62 empty bands) and 11 min (88 empty bands) on 4 vCPUs (AMD EPYC).", "Together these used 51 vCPU-minutes."]}}